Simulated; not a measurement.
{"material": "amorphous Ta₇₂Zr₂₈ oxide", "nominal_atomic_percent": {"O": 70.24, "Ta": 21.43, "Zr": 8.33}, "how_its_cells_were_made": "The learned potential PET-MAD-S 1.6 cooled 6 melts of about 102 atoms (starting temperature 3900 to 4500 K) at 85 to 99 K/ps, with its pressure corrected to DFT's, to 45% of their starting temperature, and then to 300 K in a few ps. VASP, in r²SCAN+rVV10 without spin, then relaxed each glass's atoms and volume at 0 K. Springs kept the hot anions from pairing. So fast a quench leaves more disorder than a real glass has, and the composition may really crystallise or unmix.", "cell": "Number 2 of 6. One cell's values scatter about the glass's.", "atoms_in_the_cell": {"O": 73, "Ta": 22, "Zr": 9}, "structure": {"method": "A learned potential's quench, last relaxed in r²SCAN+rVV10 by our DFT code.", "cubic_cell_side_angstrom": 11.131, "positions_angstrom": {"O": [[4.29, 8.04, 4.73], [5.81, 7.47, 10.8], [8.84, 0.78, 0.54], [8.98, 7.08, 11.05], [6.94, 5.0, 8.12], [2.32, 10.91, 1.8], [1.86, 5.32, 8.68], [2.45, 8.85, 3.33], [9.48, 3.87, 7.27], [2.27, 3.42, 10.77], [7.76, 11.04, 2.86], [8.61, 6.59, 5.29], [1.62, 4.26, 1.86], [6.89, 3.88, 2.85], [4.54, 10.81, 3.15], [5.07, 6.85, 7.2], [10.6, 6.49, 7.4], [0.51, 6.57, 5.05], [1.13, 3.8, 6.75], [2.91, 8.63, 0.29], [3.37, 0.04, 10.85], [10.92, 3.19, 0.77], [6.71, 8.87, 3.65], [5.24, 2.87, 9.72], [3.84, 4.21, 3.64], [7.08, 4.88, 10.87], [8.02, 9.69, 10.3], [6.19, 6.14, 4.69], [0.34, 0.89, 2.96], [0.08, 3.38, 9.43], [3.75, 4.28, 7.24], [8.12, 10.85, 7.45], [3.31, 2.17, 5.61], [7.65, 1.2, 5.14], [9.16, 9.75, 5.16], [7.61, 4.09, 5.43], [8.74, 8.94, 1.58], [2.57, 1.82, 8.45], [5.88, 10.27, 0.84], [8.48, 2.84, 9.94], [5.38, 9.59, 8.49], [10.76, 5.71, 9.75], [1.72, 10.09, 9.23], [3.26, 7.77, 8.99], [10.33, 7.41, 3.12], [2.7, 8.07, 6.66], [0.81, 0.03, 6.76], [2.39, 0.15, 4.46], [6.82, 8.52, 6.5], [0.63, 9.08, 4.93], [4.25, 5.54, 9.47], [3.43, 2.0, 2.03], [2.87, 5.87, 5.7], [7.25, 6.46, 2.31], [10.2, 8.99, 7.53], [1.18, 3.9, 4.25], [3.62, 10.76, 6.68], [4.51, 6.9, 2.01], [9.87, 1.49, 6.34], [10.29, 0.49, 8.97], [4.71, 4.36, 1.22], [9.55, 4.67, 3.36], [7.08, 2.34, 7.74], [0.4, 9.45, 1.7], [0.7, 0.74, 0.09], [8.11, 7.42, 8.44], [5.33, 1.98, 4.14], [0.01, 6.07, 1.16], [2.22, 6.39, 3.25], [5.69, 10.56, 5.49], [0.05, 8.54, 10.61], [5.75, 1.65, 1.3], [2.53, 5.98, 0.3]], "Ta": [[3.28, 6.23, 7.64], [0.79, 4.63, 11.0], [11.07, 4.61, 7.93], [7.26, 6.54, 0.41], [10.34, 7.95, 1.32], [3.29, 5.28, 2.07], [4.36, 0.25, 1.31], [2.59, 3.88, 5.46], [1.64, 10.03, 0.05], [1.19, 10.33, 3.45], [5.57, 7.48, 3.52], [8.26, 2.54, 6.35], [2.16, 7.67, 4.8], [5.23, 2.99, 2.52], [7.78, 10.46, 0.95], [7.52, 10.5, 4.59], [2.24, 0.12, 7.88], [4.23, 0.58, 4.82], [6.91, 3.57, 9.29], [10.02, 10.99, 7.29], [3.87, 7.14, 10.59], [7.85, 5.14, 3.86]], "Zr": [[7.3, 9.38, 8.48], [10.16, 7.86, 5.65], [10.07, 7.53, 9.13], [10.1, 1.83, 10.5], [4.77, 8.96, 6.72], [0.28, 5.45, 3.22], [7.07, 6.48, 6.79], [3.44, 3.53, 9.15], [1.4, 1.91, 1.64]]}}, "density": {"method": "The volume that VASP's r²SCAN+rVV10 gave after the learned potential's quench.", "known_error": "It was 4% from the measured density (root mean square) in 45 oxide glasses and dense films.", "g_per_cm3": 7.19}, "thermal_conductivity": {"method": "Calculated by the harmonic theory of Allen and Feldman, in r²SCAN+rVV10 without spin, by our plane-wave PAW DFT code. That relaxed the cell's atoms again at its volume, to 0.003 eV/Å, and found its force constants by perturbation theory, at 500 eV and Γ. They were interpolated to 4×4×4 wavevectors, with the long-ranged forces of the Born charges. A mode's diffusivity sums its couplings to the others by the heat flux, and we gave that sum's delta function a Gaussian's standard deviation of 1.1 meV, which is four spacings of the lower half of the modes. The modes have Bose–Einstein statistics, and the structure is frozen at every temperature. Anharmonicity, the long free paths of sound waves, any electrons' heat and a film's interfaces are left out.", "known_error": "It usually reads low, and it failed its check on films. For about 55 bulk oxide glasses at room temperature, it gave a median 0.8 of the measured value, and 0.65 to 1.1 for eight in ten. About a quarter of those were measured as diffusivities, which we multiplied by our own heat capacities. For 19 oxide and nitride films the median was 0.8 too, but that range was 0.5 to 1.6, and it predicted the changes between one laboratory's films no better than assuming none. In–Zn and In–Ga–Zn oxides read 0.45 to 0.75, and no oxide of Hf or Zr could be checked. Other temperatures are nearly unchecked, and the cold values can be much lower still, as Si₃N₄'s was at 100 K.", "at_300_k_w_per_m_k": 0.751, "along_x_y_and_z_at_300_k_w_per_m_k": [0.714, 0.777, 0.761], "by_temperature_w_per_m_k": {"100 K": 0.383, "150 K": 0.522, "200 K": 0.623, "250 K": 0.697, "300 K": 0.751, "400 K": 0.82, "500 K": 0.861, "600 K": 0.886}}, "dielectric_response": {"method": "Perturbation theory in r²SCAN+rVV10 by our DFT code, on a shifted 2×2×2 mesh, with the ions' part from the harmonic modes at Γ. One soft mode can dominate that part in a cell.", "known_error": "These weren't themselves checked against measurements. In 356 oxide cells both constants were a median 2% above those of a method in VASP, whose static constant erred by about 25% against measured oxides. That one was 1.6 to 1.8 times too high for five of nine films with much La or Zr, and only 0.4 to 0.6 of the four highest measured constants, those of Nb₂O₅, SrTa₂O₆, LaLuO₃ and a bismuth borate.", "electronic_dielectric_constant": 4.45, "static_dielectric_constant": 21.2, "mean_born_charges_e": {"O": -2.49, "Ta": 6.09, "Zr": 5.34}}, "run_times": ["r²SCAN+rVV10 relaxation, perturbation theory with a field and Allen–Feldman sums in our DFT code (104 atoms): 638 s on 16 vCPUs (AMD EPYC)."]}